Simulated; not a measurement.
{"formula": "AsP5", "space_group": "Cm", "property": "point defect", "of": {"defect": "P vacancy", "site": ["P", "2a", 0.0369, 0, 0.4886]}, "method": {"name": "r²SCAN+rVV10 supercell at one k-point, searched from several starting structures in PBEsol, corrected for its size, and set against HSE06's band edges", "program": "VASP 6.6.1, with our DFT code for the band edges and the permittivity, and pydefect 0.10.1 for the correction"}, "notes": ["Only the nearest neighbours are listed, so longer bonds may be left out."], "caution": "Some of these results are doubtful; see the notes after them.", "structure": {"cell": {"a": 10.765, "b": 3.351, "c": 8.118, "beta": 121.87}, "sites": [["As", "2a", 0, 0, 0], ["P", "2a", 0.0369, 0, 0.4886], ["P", "2a", 0.2589, 0, 0.1387], ["P", "2a", 0.4263, 0, 0.7675], ["P", "2a", 0.6025, 0, 0.701], ["P", "2a", 0.7919, 0, 0.3449]], "relaxed_in": "r²SCAN+rVV10", "starting_structure": "a calculated one from the Alexandria database"}, "values": {"host_band_gap_eV": 0.77, "stable_charges": [0, -1], "transition_levels": [{"charges": "0/-1", "above_valence_band_eV": 0.05, "below_conduction_band_eV": 0.72, "kind": "shallow acceptor"}], "formation_energy_with_fermi_level_at_valence_band_top_eV": {"0": 1.83, "-1": 1.88}, "formation_energy_with_fermi_level_in_mid_gap_eV": 1.5, "growth_for_these_energies": {"favours_the_defect": "most", "chemical_potentials_from_elements_at_0_K_eV": {"P": 0.0}, "in_equilibrium_with": ["the phases into which the crystal would decompose, in its place", "elemental P"]}}, "ground_state": {"method": "r²SCAN+rVV10", "program": "our DFT code", "energy_above_hull_meV_per_atom": 30, "magnetic_order": "none"}, "notes_on_the_results": {"notes": ["Charges from +3 to −1 were calculated, in a supercell of 48 atoms whose images lie 10.5 Å apart. There, at one mean-value k-point, away from Γ, VASP relaxed 13 defect structures with PBEsol, and then, with r²SCAN+rVV10, the best at each charge that the defect held. A relaxation stops, often at its first step in the second functional, once it is predicted to gain under 4 meV more in the first or 8 meV in the second, and that gain is counted. One that runs out of steps may have up to 50 meV left. The size correction (after Kumagai and Oba) uses a static permittivity of 8.3 to 12.9 by axis, from our DFT code's perturbation theory with r²SCAN. That functional gives this crystal a direct gap of only 0.41 eV, so the permittivity is a rough one, from a coarse k-mesh that avoids the points of high symmetry. Of three sites it is on the one that is lowest at a charge of +1, by 0.03 and 0.08 eV in PBEsol. Its other charges were started only there, and on another site its levels may differ. Of the five sites that P has, only three were calculated.", "Aligned by the mean electrostatic potential, HSE06's valence-band top lies 0.20 eV below r²SCAN+rVV10's, and its conduction-band bottom 0.16 eV above r²SCAN+rVV10's, whose gap is 0.42 eV with the supercell's settings. Unless it is said below, a deep level stays put while those edges move, so its depth changes by that edge's shift.", "The level (0/−1) is shallow: no deeper state of its hole was found by a search that began in PBEsol, and a hydrogen-like model with a calculated band mass of 0.46 free-electron masses binds it by roughly 0.053 eV.", "At a charge of −1, one P atom nearby moves 1.0 Å, to lie between two empty sites, and then has 3 P at 2.28 to 2.45 Å.", "These energies put the crystal 30 meV per atom above its competing phases of other formulas, so it is taken as level with them, which narrows the chemical potentials' range or fixes them.", "The remaining notes are on the crystal's structure and ground state.", "In r²SCAN+rVV10, a gap as narrow as this crystal's is often half the real one, or less."], "on_the_method": {"known_error": "This sort of defect wasn't checked systematically, but donors' levels deeper than 0.1 eV were 0.4 eV from measured ones on average, and anion vacancies' 0.6 eV; formation energies were 0.5 eV off for Schottky and Frenkel pairs, nearly all in halides, and a like calculation of neutral oxygen vacancies was 0.8 eV off."}}, "run_times": {"this_property": ["Our DFT code, r²SCAN single point, 2 runs (6 atoms): 6 s (81 k-points) and 12 s (300 k-points) on 4 vCPUs (AMD EPYC).", "Our DFT code, r²SCAN single point with band energies (6 atoms, 200 k-points, bands at 285 k-points): 12 s on 16 vCPUs (AMD EPYC).", "Our DFT code, r²SCAN single point with band energies (6 atoms, 200 k-points, bands at 16 k-points): 11 s on 4 vCPUs (AMD EPYC).", "Our DFT code, HSE06 single point with band energies (6 atoms, 135 k-points, bands at 5 k-points): 1.9 min on 16 vCPUs (Intel Xeon).", "Our DFT code, r²SCAN single point with band energies (6 atoms, 144 k-points, bands at 4 k-points): 5 s on 4 vCPUs (AMD EPYC).", "Our DFT code, r²SCAN DFPT permittivity and Born charges with their ground state (6 atoms, 81 k-points): 38 s on 16 vCPUs (AMD EPYC).", "Our DFT code, r²SCAN DFPT Γ-point phonons with their ground state (6 atoms, 81 k-points): 2.4 min on 16 vCPUs (AMD EPYC).", "pydefect, finite-size charge corrections, 12 runs: 2 s each on 4 vCPUs (AMD EPYC), summing to 24 s.", "Its runs, timed or not, include those on the perfect crystal, and any on an element, but not those behind its hull of competing phases."]}}